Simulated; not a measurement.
{"formula": "ZnGa2SiAs4", "space_group": "I-42m", "property": "surface energy and band edges", "of": {"face": "(1 1 0)", "terminations": ["Ga2As2, with ZnSiAs2 at 1.99 Å beneath it as cut", "ZnSiAs2, with Ga2As2 at 1.99 Å beneath it as cut"]}, "method": {"name": "r²SCAN on a slab, with HSE06 for the band edges that are marked so", "program": "dft", "known_error": "In our tests on ten faces, ionisation energies were on average 0.4 eV off in HSE06 and 0.8 in r²SCAN, and up to 1.1 and 1.7 too low (MgO), and seven faces' affinities 0.3 and 0.4 eV off on average, and up to 0.9 and 1.2; the surface energy is untested."}, "notes": ["The band edges are the crystal's own, and leave out the face's states in the gap, which either side may hold.", "The cut breaks 4.5 Ga–As (2.45 Å), 2.3 Si–As (2.37 Å) and 2.3 Zn–As (2.45 Å) bonds per nm², for the two new faces together.", "The slab's two sides differ, so its energy and stress are their means, and any pair of numbers is in the order of the terminations.", "The slab is bare and stoichiometric. A learned potential (PET-OMat) chose its cut and starting positions, from which r²SCAN relaxed it, with its middle held. A reconstruction may have been missed.", "The remaining notes are on the crystal's structure and ground state.", "The gap in r²SCAN is typically 20 to 30% too narrow, by our tests."], "structure": {"cell": {"a": 5.637, "c": 11.126}, "sites": [["Zn", "2a", 0, 0, 0], ["Ga", "4d", 0, 0.5, 0.25], ["Si", "2b", 0, 0, 0.5], ["As", "8i", 0.2435, 0.2435, 0.3781]], "relaxed_in": "r²SCAN", "starting_structure": "a calculated one from the Alexandria database", "slab": {"atoms": 40, "thickness_A": 19.9, "surface_cell": {"a": 6.84, "b": 6.84, "gamma": 108.8}}}, "values": {"mean_surface_energy_J_per_m2": 0.75, "ionisation_energy_eV": [5.15, 5.26], "electron_affinity_eV": [3.86, 3.98], "ionisation_energy_hse06_eV": [5.34, 5.43], "electron_affinity_hse06_eV": [3.66, 3.75], "empty_surface_states_below_conduction_bottom_eV": 0.73, "mean_tensile_surface_stress_averaged_over_directions_N_per_m": 0.7, "outer_atoms_move_out_from_slab_middle_A": [{"As": {"least": 0.12, "greatest": 0.35}, "Ga": -0.44}, {"Zn": -0.42, "As": 0.22, "Si": -0.46}]}, "ground_state": {"method": "r²SCAN", "program": "dft", "energy_above_hull_meV_per_atom": 1, "magnetic_order": "none"}, "run_times": {"this_property": ["The learned potential PET-OMat, first guess at the structure, which DFT may not use (8 atoms): 8 s on 4 vCPUs (AMD EPYC).", "The learned potential PET-OMat, screening and relaxations of candidate slabs, 3 runs (at most 128 atoms): from 57 s (1 face) to 4.1 min (13 faces) on 16 vCPUs (AMD EPYC), summing to 6.1 min.", "r²SCAN single point, 14 runs: from 21 s (16 atoms, 105 k-points) to 5.1 min (64 atoms, 48 k-points, cell with vacuum) on 16 vCPUs (AMD EPYC), summing to 20 min.", "r²SCAN single point, 10 runs: from 9 s (8 atoms, 63 k-points) to 43 s (48 atoms, 3 k-points, cell with vacuum) on 4 vCPUs (AMD EPYC), summing to 3.9 min.", "r²SCAN relaxation in a fixed cell, 8 runs (cell with vacuum): from 9 s (32 atoms, 9 k-points, 2 steps) to 2.4 min (64 atoms, 12 k-points, 7 steps) on 16 vCPUs (AMD EPYC), summing to 7.2 min.", "r²SCAN single point with band energies, 4 runs (cell with vacuum): from 36 s (32 atoms, 16 k-points, bands at 28 k-points) to 2.6 min (64 atoms, 15 k-points, bands at 17 k-points) on 16 vCPUs (AMD EPYC), summing to 6.0 min.", "r²SCAN single point with band energies, 2 runs (8 atoms, bands at 1 k-point): 8 s (75 k-points) and 9 s (5×5×5 k-mesh) on 4 vCPUs (AMD EPYC).", "HSE06 single point with band energies (8 atoms, 5×5×5 k-mesh, bands at 3 k-points): 36 s on 16 vCPUs (AMD EPYC).", "HSE06 single point, 4 runs (cell with vacuum): from 4.6 min (24 atoms, 9 k-points) to 43 min (48 atoms, 6 k-points) on 16 vCPUs (AMD EPYC), summing to 98 min.", "Together these used 37 vCPU-hours.", "These runs were for 5 cuts of its faces together."]}}